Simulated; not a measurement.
{"formula": "V4Mn3Ga", "space_group": "Pmmm", "property": "orbital make-up of the electronic states", "method": {"name": "r²SCAN, with Löwdin's projections of the states", "program": "our DFT code", "known_error": "In our tests on 61 crystals, our DFT code and VASP agreed within 0.05 eV on a centre and 1 point on a share nine times in ten, but another choice of orbitals often changes a share by 10 to 60% of itself, and typically moves a centre by 0.1 eV, or by 0.3 for an early metal's d and 0.7 for a metal's p."}, "notes": ["Our DFT code projects the states on free atoms' orbitals, made orthogonal by Löwdin's method, and our own script averages over energy, so counts and shares are approximate.", "A shell's centre is the mean energy of the middle 80% of its filled states, over all its element's atoms, and its marks are the means around their 10% and 90% points. Its count includes its share of the bonds, so a formally empty shell has one too.", "Energies are from the Fermi level, and states are counted down to −12 eV, or −17 for V 3d, Ga 4s and Ga 4p. A shell may have gaps between its marks, so its centre is a mean and needn't be a level. Weight in a distant band can pull a mark far out, and the centre too.", "Densities of states are of both spins, and are converged to about 5%, except beside narrow peaks and in dips. Those at the Fermi level are averaged over about 0.1 eV, so beside a steep edge they take in its tail.", "The rest of the states lies in shells that aren't named, such as most elements' outer s, or in no orbital, as between the atoms. Most metals' empty p shells aren't projected on, so their neighbours' counts and shares take in part of that weight.", "The remaining notes are on the crystal's structure and ground state.", "r²SCAN can give a metal moments that are too large, or that the real one lacks, and can choose the wrong order.", "r²SCAN's large moments on V made several metals' volumes over 5% too large in our tests."], "structure": {"cell": {"a": 3.042, "b": 4.253, "c": 8.48}, "sites": [["V", "1a", 0, 0, 0], ["V", "1c", 0, 0, 0.5], ["V", "2r", 0, 0.5, 0.2438], ["Mn", "1f", 0.5, 0.5, 0], ["Mn", "2s", 0.5, 0, 0.2502], ["Ga", "1h", 0.5, 0.5, 0.5]], "relaxed_in": "r²SCAN", "starting_structure": "a calculated one from the Alexandria database"}, "values": {"filled_shells": {"V 3d": {"electrons_per_atom": 3.9, "centre_eV": -1.8, "lower_mark_eV": -3.7, "upper_mark_eV": -0.4}, "Mn 3d": {"electrons_per_atom": 5.8, "centre_eV": -2.44, "lower_mark_eV": -3.6, "upper_mark_eV": -1.0}, "Ga 4s": {"electrons_per_atom": 1.2, "centre_eV": -7.18, "lower_mark_eV": -9.0, "upper_mark_eV": -3.3}, "Ga 4p": {"electrons_per_atom": 2.7, "centre_eV": -3.12, "lower_mark_eV": -6.1, "upper_mark_eV": -0.9}}, "states_at_the_fermi_level_per_eV_per_atom": 0.63, "mean_states_per_eV_per_atom_in_ranges_from_the_fermi_level": {"−1.5 to 0 eV": 1.01, "−0.3 to 0 eV": 0.68, "0 to 0.3 eV": 0.58, "0 to 1.5 eV": 0.67}, "shares_at_the_fermi_level_percent": {"V 3d": 66, "Mn 3d": 18, "Ga 4p": 4, "the rest": 12}, "states_at_the_fermi_level_per_eV_per_atom_of_its_element": {"V 3d": 0.83, "Mn 3d": 0.3, "Ga 4s": 0.023, "Ga 4p": 0.19}}, "ground_state": {"method": "r²SCAN", "program": "our DFT code", "energy_above_hull_meV_per_atom": 60, "magnetic_order": "ferrimagnetic"}, "notes_on_the_results": {"notes": ["Within 1.5 eV of the Fermi level the density of states, per eV and atom and averaged over about 0.1 eV, is highest (1.60) at the upper end of that range. Within 1.5 eV of the Fermi level it is lowest (0.44) at +0.90 eV."]}, "run_times": {"this_property": ["Our DFT code, r²SCAN single point with density of states (8 atoms, 480 k-points, 2,816-point k-mesh for the density of states, spin-polarised): 43 s on 16 vCPUs (AMD EPYC)."]}}